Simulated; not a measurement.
{"formula": "C12H8Cl2N4Ni", "space_group": "P2_1/c", "property": "magnetic ground state among collinear orders", "method": {"name": "r²SCAN+rVV10", "program": "dft", "known_error": "On insulators without a U in our tests, it told rightly whether a magnet has a net moment or is an antiferromagnet in 124 of 135, missed measured ordered moments by 0.4 μB on average, and gave an order to 9 of 22 that really have none. Its competing phases and elements may have used one too. Put on one zero, their energies agreed within 0.13 meV per atom in nine of ten, but about one magnetic run in fifty ended in another state."}, "notes": ["The moments are spins alone, and a site's is that within a sphere whose radius is about 0.4 of its atom's shortest bond.", "A label such as N1 counts that element's sites, in the structure's order.", "Without a U, the gap in r²SCAN+rVV10 of a compound with moments on an open d shell can be several times too narrow."], "caution": "Some of these results are doubtful; see the notes after them.", "values": {"magnetic_order": "ferromagnetic", "kind_of_order_is_decided_in_this_method": false, "net_moment_μB_per_formula_unit": 2.0, "magnetisation_T": 0.074, "site_moments_μB": {"Ni": 1.59, "N1": 0.04, "Cl": 0.11}, "list_of_orders": [{"order": "spins opposed in none of the Ni–Ni pairs at 3.55 Å, all at 6.92 Å and half at 13.35 Å", "energy_meV_per_magnetic_atom": -0.1}, {"order": "spins opposed in none of the Ni–Ni pairs at 3.55 Å, none at 6.92 Å and half at 13.35 Å", "energy_meV_per_magnetic_atom": 0.0}, {"order": "parallel spins", "energy_meV_per_magnetic_atom": 0}, {"order": "spins opposed in none of the Ni–Ni pairs at 3.55 Å, none at 6.92 Å and all at 13.35 Å", "energy_meV_per_magnetic_atom": 0.0}, {"order": "spins opposed in all of the Ni–Ni pairs at 3.55 Å, none at 6.92 Å and none at 13.35 Å", "energy_meV_per_magnetic_atom": 10.0}]}, "structure": {"cell": {"a": 3.549, "b": 6.923, "c": 25.778, "beta": 90.75}, "sites": [["Ni", "2a", 0, 0, 0], ["C", "4e", -0.0458, 0.1514, 0.5681], ["C", "4e", 0.0024, 0.0349, 0.6112], ["C", "4e", 0.1214, 0.0771, 0.1142], ["C", "4e", 0.1273, 0.119, 0.6575], ["C", "4e", 0.1838, 0.1816, 0.1593], ["C", "4e", 0.2045, -0.002, 0.7011], ["N", "4e", 0.0164, 0.1579, 0.069], ["N", "4e", 0.2734, 0.6083, 0.2344], ["H", "4e", 0.1383, 0.5904, 0.9685], ["H", "4e", -0.053, 0.6182, 0.108], ["H", "4e", 0.1665, 0.5773, 0.6135], ["H", "4e", 0.2777, 0.1114, 0.1946], ["Cl", "4e", 0.4858, 0.2042, 0.9669]], "relaxed_in": "r²SCAN+rVV10", "starting_structure": "a measured one from the Crystallography Open Database"}, "ground_state": {"method": "r²SCAN+rVV10", "program": "dft", "energy_above_hull_meV_per_atom": 280}, "notes_on_the_results": {"notes": ["By their coarse meshes of k-points, the list's energies can be several meV off.", "Its volume ends 7% smaller than in the measured structure from which it began. The calculation leaves out thermal and zero-point expansion.", "The magnetic order is undecided, since the lowest states are too close to rank with confidence. One of them has opposed spins and no net moment, and the values are for another.", "No state is clearly lower than this one, of those found from nine collinear starts. The list's distances and energies, per Ni, are from rougher runs with fewer k-points, on the structure relaxed from parallel spins. With the full k-points, and relaxed only where that promised a gain, the best other state lies 0.1 meV per Ni lower. That is so slight that parallel spins are shown by convention. The list leaves out further states, from +10.0 up."]}}